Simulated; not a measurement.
{"formula": "EuSbF8", "space_group": "P2_1/m", "property": "effective masses", "method": {"name": "r²SCAN without spin–orbit coupling or phonons, as the bare bands' conductivity masses, averaged over each edge's carriers at 300 K", "program": "The DFT code and BoltzTraP2 26.3.1"}, "notes": ["A carrier's mass is the harmonic mean over directions.", "The distance to the next band is the least at one k-point, among the states within 0.1 eV of the edge.", "A density-of-states mass is that of one band with both spins which would hold as many carriers.", "Spin–orbit coupling on its heavy atoms can change the masses markedly.", "The moments are held in their order, which a real crystal may have lost at 300 K. Another order, even of nearly the same energy, can halve or double a heavy mass.", "Values are capped at 50 mₑ. A heavier mass is only rough, and the interpolation's noise can make it far too light.", "Coordinates of k are in the reciprocal axes of the conventional cell.", "The remaining notes are on the crystal's structure and ground state.", "r²SCAN puts Eu's filled 4f levels too high, which narrows the gap of a compound of divalent Eu or closes it, and its volume can be 5% too small. It also binds trivalent Eu too weakly, by about 0.6 eV for each Eu atom beyond its usual error, in our test against measurement.", "Beside the open 4f shell of trivalent Ce, Eu or Yb, the gap in r²SCAN usually opens at the 4f levels, and was 4 to 8 times too narrow in our tests on five oxides.", "r²SCAN can choose the wrong magnetic order, or give one to a crystal that really has none."], "caution": "Some of these results are doubtful; see the notes after them.", "values": {"electron_mass_mₑ": "over 50", "electron_masses_by_direction_mₑ": {"along b": 22, "at 3° from a": "over 50", "at 3° from the normal to the ab plane": "over 50"}, "electron_density_of_states_mass_mₑ": 18, "effective_density_of_conduction_states_at_300_K_per_cm3": 1.8e+21, "conduction_bottom_at": "zone-boundary point k = (0, 0, 0.5)", "distance_to_the_next_conduction_band_of_its_spin_eV": 0.0, "distance_to_the_conduction_bottom_of_the_other_spin_eV": 3.28, "hole_mass_mₑ": "over 50", "hole_masses_by_direction_mₑ": {"along b": "over 50", "at 16° from c": "over 50", "at 16° from the normal to the bc plane": "over 50"}, "hole_density_of_states_mass_mₑ": 27, "effective_density_of_valence_states_at_300_K_per_cm3": 3.6e+21, "valence_top_at": "zone-boundary point k = (0.5, 0, 0)", "distance_to_the_next_valence_band_of_its_spin_eV": 0.0, "distance_to_the_valence_top_of_the_other_spin_eV": 0.98}, "structure": {"cell": {"a": 6.305, "b": 6.607, "c": 7.055, "beta": 105.84}, "sites": [["Eu", "2e", 0.0842, 0.25, 0.4233], ["Sb", "2e", 0.6961, 0.25, 0.8097], ["F", "2e", 0.4578, 0.25, 0.916], ["F", "2e", 0.5013, 0.25, 0.5514], ["F", "2e", 0.8861, 0.25, 0.0724], ["F", "2e", 0.9605, 0.25, 0.7276], ["F", "4f", 0.196, 0.5257, 0.6038], ["F", "4f", 0.279, 0.0362, 0.2065]], "relaxed_in": "r²SCAN", "starting_structure": "a guess, made by putting other elements into another crystal's structure, and relaxing or resizing it with learned potentials"}, "ground_state": {"method": "r²SCAN", "program": "dft", "energy_above_hull_meV_per_atom": 0, "magnetic_order": "ferromagnetic", "kind_of_order_is_decided_in_this_method": false}, "notes_on_the_results": {"notes": ["Electrons, whose edge lies at the zone-boundary point k = (0, 0, 0.5): 22.5 mₑ along b, 460 at 3° from a and 2600 at 3° from the normal to the ab plane, with a harmonic mean of 64. Their density-of-states mass, that of one band with both spins which would hold as many carriers as all their valleys do, is 17.6 mₑ. At the edge's own wavevector, the next band of its spin lies 0.07 eV higher. Among the states within 0.1 eV of the edge, that vertical distance falls to zero. The other spin's edge lies about 3.28 eV higher.", "The valence band comes within 0.02 eV of its top at the zone-boundary point k = (0, 0, 0.5) too.", "Holes, whose edge lies at the zone-boundary point k = (0.5, 0, 0): 81 mₑ along b, 780 at 16° from c and 1300 at 16° from the normal to the bc plane, with a harmonic mean of 210. Their band comes within 0.02 eV of that edge at the zone-boundary point k = (0, 0, 0.5), where the gap counts as direct. Their density-of-states mass, that of one band with both spins which would hold as many carriers as all their valleys do, is 27.2 mₑ. At the edge's own wavevector, the next band of its spin lies 0.03 eV lower. Among the states within 0.1 eV of the edge, that vertical distance falls to zero. The other spin's edge lies about 0.98 eV lower.", "HSE06 puts the conduction bottom at Γ, so the electrons' masses may differ from these.", "HSE06 puts the valence top at Γ, so the holes' masses may differ from these.", "The gap of these bands, 0.84 eV, is well under HSE06's, 4.64, so their edges may be other states than the real ones, or have other shapes.", "The remaining notes are on the crystal's structure and ground state.", "Its Eu has a moment of about 6 μB, which marks it as trivalent, or nearly so. The real trivalent ion has no moment in its ground state, since its orbital moment, which is left out here, cancels its spin. r²SCAN also puts its one empty majority-spin 4f level at or just above the Fermi level, which closes any real gap or makes it far too narrow.", "The magnetic order is undecided, since the lowest states are too close to rank with confidence."], "on_the_method": {"known_error": "We have no test on magnets or on bands as narrow as its electrons' and holes', whose masses depend strongly on the functional, and whose real carriers often hop as small polarons."}}, "run_times": {"this_property": ["r²SCAN single point with band energies, 5 runs (20 atoms, 144 k-points, spin-polarised): from 39 s (bands at 2 k-points) to 1.7 min (bands at 320 k-points) on 16 vCPUs (Intel Xeon), summing to 5.5 min.", "BoltzTraP2, band interpolation and Boltzmann transport (20 atoms, 8 bands, 122 irreducible k-points): 5 s on 4 vCPUs (AMD EPYC).", "Together these used 88 vCPU-minutes."]}}